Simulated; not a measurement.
{"material": "amorphous Ti₀.₈Mg₀.₂O₁.₅₄N₀.₁₇ on 4H-SiC", "family": "amorphous insulators on GaN and silicon carbide", "design": {"channel": "4H-SiC", "host": "Ti", "guest": "Mg", "share": 0.2, "nitrogen": 0.1}, "what": "one cell of amorphous Ti₀.₈Mg₀.₂O₁.₅₄N₀.₁₇", "formula": "Mg8Ti32N6O63", "method": "Quenched from the melt with the learned potential PET-MAD, which also gave the vibrations, and relaxed with its cell in r²SCAN (our DFT code). The gap with vibrations is from one snapshot, so its difference from the gap at rest is noisy. A gap is at Γ. It passes over one filled level for every 20 anions, and up to as many empty ones that are spread over fewer than ten atoms. The optical permittivity is from r²SCAN in VASP.", "check_against_measurements": {"summary": "Barriers for holes were compared with 18 photoemission values from three groups, mostly of simple oxides on GaN. A change of insulator within one group's values was 0.63 eV off, against 1.03 eV for predicting no change, but among the metal oxides alone it was hardly better than predicting no change. Barriers for electrons failed the same check (1.6 eV off, no better than no change), and oxynitrides, the interface's own dipole and the other properties are unchecked.", "properties": {"barrier for holes": {"bar": "missed, with an error in a change of 0.63 eV, where 0.5 was allowed and predicting no change gives 1.03", "least_change_taken_as_resolved": "0.65 eV"}}, "failed": {"barrier for electrons": "an error in a change of 1.63 eV, against a bar of 0.50 and 1.60 for predicting no change"}}, "known_limit": "Against 12 measured cases on GaN and SiC, ten of this method's conduction edges were within about 0.8 eV, as often high as low. MgO's was about 3 eV too low, and that of an oxide of Al and Ti 1.5 eV too high. So a change in the barrier for electrons between insulators was no better than predicting none.", "caveats": ["By our own rule, a cell is partly crystallised if its cations' strongest Bragg peak is over half a perfect crystal's. Glassy ones have 0.15 to 0.4 of it, and some lie between.", "The hybrid's gaps of these glasses can miss those of real films by about 2 eV either way. Silica's is 9.9 eV against a measured 8.9 (Afanas'ev and Stesmans, 2000), and MgO's barriers on GaN are 2.3 eV for holes and 0.1 for electrons, against a measured 1.2 and 2.8 (Supardan and colleagues, 2019)."], "quench_ps": 14.7, "partly_crystallised": false, "gap_ev": {"r2scan": 2.858, "hse06": 3.778, "dielectric_dependent_pbe0": 4.059, "dielectric_dependent_pbe0_with_vibrations": 4.016}, "cations": {"Mg": {"anions_around": 5.0, "median_bond_angstrom": 2.044}, "Ti": {"anions_around": 5.594, "median_bond_angstrom": 1.945}}, "largest_force_left_ev_angstrom": 0.032, "structure_from_learned_potential": {"lattice_angstrom": [[10.96, 0.0, 0.0], [0.0, 10.96, 0.0], [0.0, 0.0, 10.96]], "sites_fractional": [["O", 0.548, 0.9272, 0.0871], ["O", 0.5864, 0.1425, 0.8445], ["O", 0.0178, 0.8447, 0.1017], ["O", 0.8082, 0.1792, 0.7117], ["N", 0.4374, 0.6515, 0.9965], ["O", 0.3493, 0.2608, 0.7333], ["Ti", 0.8583, 0.6024, 0.4549], ["Ti", 0.7267, 0.2254, 0.5424], ["Ti", 0.3789, 0.8771, 0.6946], ["O", 0.0726, 0.2266, 0.3556], ["Ti", 0.0159, 0.7124, 0.977], ["O", 0.2317, 0.4117, 0.3856], ["N", 0.0354, 0.2436, 0.0118], ["Ti", 0.8879, 0.7943, 0.2125], ["Ti", 0.8853, 0.1661, 0.0367], ["O", 0.4002, 0.3022, 0.4845], ["Ti", 0.4159, 0.5741, 0.1519], ["Ti", 0.2495, 0.2404, 0.4037], ["O", 0.7271, 0.8246, 0.4965], ["O", 0.9203, 0.7422, 0.3752], ["Mg", 0.1219, 0.2637, 0.1795], ["Ti", 0.0475, 0.8592, 0.7293], ["Ti", 0.3403, 0.7243, 0.353], ["O", 0.8657, 0.6114, 0.6174], ["O", 0.6399, 0.325, 0.6616], ["N", 0.7231, 0.8056, 0.1774], ["Ti", 0.6542, 0.4574, 0.2594], ["O", 0.5134, 0.8696, 0.5874], ["O", 0.7948, 0.2822, 0.9567], ["O", 0.4667, 0.4439, 0.2882], ["Mg", 0.9238, 0.4725, 0.0834], ["O", 0.7135, 0.3117, 0.3946], ["O", 0.1087, 0.8677, 0.8946], ["O", 0.4686, 0.7289, 0.2336], ["Ti", 0.6873, 0.9748, 0.2039], ["O", 0.1776, 0.6599, 0.9834], ["Mg", 0.174, 0.4816, 0.0109], ["N", 0.8573, 0.9637, 0.2834], ["O", 0.3428, 0.4259, 0.0832], ["Mg", 0.5961, 0.6884, 0.5265], ["O", 0.8974, 0.2041, 0.2208], ["O", 0.4478, 0.624, 0.4491], ["O", 0.7147, 0.1046, 0.0903], ["Ti", 0.58, 0.7673, 0.0914], ["Ti", 0.5111, 0.1957, 0.7139], ["Ti", 0.6166, 0.9668, 0.4979], ["Mg", 0.4137, 0.0119, 0.9933], ["O", 0.2482, 0.8704, 0.3351], ["O", 0.8948, 0.0385, 0.9264], ["O", 0.958, 0.4794, 0.3978], ["Ti", 0.3767, 0.4595, 0.4473], ["N", 0.2993, 0.2164, 0.2477], ["Ti", 0.2161, 0.6529, 0.6049], ["Ti", 0.1556, 0.2144, 0.9064], ["O", 0.5824, 0.1225, 0.5713], ["O", 0.2391, 0.0825, 0.9694], ["O", 0.8935, 0.2554, 0.5043], ["O", 0.0924, 0.0552, 0.1708], ["O", 0.5976, 0.3735, 0.903], ["O", 0.3291, 0.5031, 0.6205], ["O", 0.7025, 0.5686, 0.404], ["O", 0.9175, 0.3793, 0.7398], ["Ti", 0.8211, 0.0228, 0.7767], ["Mg", 0.1229, 0.5291, 0.3091], ["O", 0.9973, 0.5336, 0.9263], ["O", 0.5851, 0.9871, 0.3386], ["O", 0.2908, 0.8698, 0.062], ["O", 0.6003, 0.3159, 0.1581], ["O", 0.0818, 0.439, 0.1608], ["Ti", 0.9455, 0.5384, 0.763], ["O", 0.7752, 0.0506, 0.4955], ["Mg", 0.5988, 0.55, 0.9381], ["Ti", 0.7308, 0.7333, 0.7917], ["O", 0.6685, 0.7197, 0.9449], ["O", 0.1107, 0.5349, 0.69], ["Ti", 0.8718, 0.913, 0.4763], ["O", 0.2548, 0.0806, 0.4921], ["O", 0.7116, 0.9003, 0.7726], ["O", 0.4575, 0.1839, 0.0441], ["O", 0.037, 0.975, 0.4385], ["Ti", 0.1511, 0.9473, 0.0411], ["O", 0.2034, 0.9519, 0.6754], ["O", 0.6188, 0.6696, 0.7022], ["Ti", 0.9956, 0.0738, 0.2972], ["O", 0.8108, 0.4281, 0.2159], ["Ti", 0.8868, 0.325, 0.3475], ["O", 0.9154, 0.6533, 0.1066], ["O", 0.608, 0.5591, 0.1345], ["O", 0.0839, 0.7684, 0.5953], ["O", 0.2039, 0.6289, 0.4429], ["O", 0.2948, 0.7246, 0.7535], ["Ti", 0.248, 0.1246, 0.6608], ["Ti", 0.3182, 0.7481, 0.9288], ["Ti", 0.4174, 0.3021, 0.1683], ["Ti", 0.616, 0.2314, 0.0113], ["O", 0.273, 0.6183, 0.233], ["Mg", 0.9837, 0.2352, 0.6544], ["O", 0.4135, 0.8835, 0.859], ["O", 0.1027, 0.1467, 0.7631], ["O", 0.31, 0.7989, 0.5384], ["O", 0.7672, 0.5225, 0.8296], ["O", 0.4008, 0.0541, 0.6958], ["Ti", 0.1944, 0.9171, 0.481], ["Ti", 0.23, 0.3963, 0.6991], ["O", 0.1631, 0.2814, 0.5955], ["N", 0.9271, 0.9496, 0.6612], ["Ti", 0.7443, 0.358, 0.8028], ["O", 0.201, 0.3776, 0.8656], ["O", 0.9321, 0.7325, 0.8195]]}, "structure_after_r2scan": {"lattice_angstrom": [[10.92, 0.097, -0.045], [0.097, 10.982, 0.027], [-0.045, 0.027, 10.829]], "sites_fractional": [["O", 0.5577, 0.9183, 0.076], ["O", 0.6084, 0.1356, 0.8292], ["O", 0.0358, 0.8401, 0.1092], ["O", 0.8124, 0.1826, 0.7076], ["N", 0.4415, 0.6478, 0.9913], ["O", 0.3523, 0.2597, 0.738], ["Ti", 0.8567, 0.6116, 0.4594], ["Ti", 0.7315, 0.2207, 0.5341], ["Ti", 0.3807, 0.8767, 0.6897], ["O", 0.0697, 0.2392, 0.3537], ["Ti", 0.0242, 0.7164, 0.9808], ["O", 0.2358, 0.4163, 0.3943], ["N", 0.0293, 0.2194, 0.0089], ["Ti", 0.8935, 0.7997, 0.2144], ["Ti", 0.8738, 0.1591, 0.0441], ["O", 0.4, 0.2919, 0.4949], ["Ti", 0.4209, 0.5758, 0.152], ["Ti", 0.245, 0.2426, 0.4029], ["O", 0.7333, 0.8194, 0.5124], ["O", 0.9193, 0.7511, 0.3805], ["Mg", 0.1169, 0.2566, 0.1761], ["Ti", 0.0463, 0.869, 0.7418], ["Ti", 0.3358, 0.724, 0.3513], ["O", 0.8628, 0.6243, 0.6253], ["O", 0.6415, 0.3225, 0.6498], ["N", 0.7244, 0.7977, 0.1886], ["Ti", 0.6564, 0.4571, 0.2695], ["O", 0.5131, 0.866, 0.576], ["O", 0.7924, 0.2815, 0.9528], ["O", 0.4675, 0.4353, 0.2915], ["Mg", 0.9198, 0.4829, 0.0855], ["O", 0.7141, 0.3142, 0.392], ["O", 0.1172, 0.8716, 0.9025], ["O", 0.4596, 0.7359, 0.233], ["Ti", 0.6844, 0.9729, 0.1895], ["O", 0.1837, 0.6574, 0.9846], ["Mg", 0.1737, 0.4808, 0.0127], ["N", 0.864, 0.9769, 0.2234], ["O", 0.3436, 0.4296, 0.0816], ["Mg", 0.5899, 0.687, 0.5329], ["O", 0.8949, 0.2122, 0.2189], ["O", 0.4429, 0.6187, 0.4515], ["O", 0.6995, 0.1144, 0.0865], ["Ti", 0.5922, 0.7548, 0.0935], ["Ti", 0.515, 0.1957, 0.7038], ["Ti", 0.6261, 0.9596, 0.4922], ["Mg", 0.4188, 0.0089, 0.9948], ["O", 0.2387, 0.8697, 0.3338], ["O", 0.8688, 0.0295, 0.931], ["O", 0.958, 0.4863, 0.4039], ["Ti", 0.384, 0.4512, 0.452], ["N", 0.299, 0.2209, 0.247], ["Ti", 0.2114, 0.6518, 0.6047], ["Ti", 0.1551, 0.2057, 0.9069], ["O", 0.5939, 0.1145, 0.5689], ["O", 0.2452, 0.0801, 0.9761], ["O", 0.8976, 0.2508, 0.501], ["O", 0.1048, 0.0556, 0.1886], ["O", 0.5921, 0.3758, 0.8821], ["O", 0.3261, 0.5046, 0.624], ["O", 0.7019, 0.5707, 0.4139], ["O", 0.9234, 0.3773, 0.7367], ["Ti", 0.7832, 0.0341, 0.7914], ["Mg", 0.1228, 0.5284, 0.3092], ["O", 0.9989, 0.5353, 0.9293], ["O", 0.5939, 0.987, 0.3324], ["O", 0.3019, 0.8674, 0.0669], ["O", 0.6003, 0.3297, 0.1468], ["O", 0.0783, 0.4336, 0.1609], ["Ti", 0.9449, 0.5365, 0.7664], ["O", 0.7884, 0.041, 0.4859], ["Mg", 0.5778, 0.5592, 0.8773], ["Ti", 0.7338, 0.7297, 0.7897], ["O", 0.679, 0.7081, 0.9446], ["O", 0.1089, 0.5386, 0.6915], ["Ti", 0.8845, 0.9036, 0.5185], ["O", 0.2434, 0.0814, 0.4887], ["O", 0.7017, 0.8918, 0.7703], ["O", 0.4578, 0.1875, 0.0361], ["O", 0.0243, 0.9736, 0.4374], ["Ti", 0.1607, 0.9479, 0.0571], ["O", 0.2097, 0.9533, 0.6762], ["O", 0.6066, 0.6599, 0.7146], ["Ti", 0.9838, 0.072, 0.2954], ["O", 0.8119, 0.4357, 0.2189], ["Ti", 0.8998, 0.3311, 0.3485], ["O", 0.922, 0.6601, 0.1099], ["O", 0.6043, 0.5727, 0.1581], ["O", 0.0738, 0.7875, 0.5971], ["O", 0.185, 0.6381, 0.4441], ["O", 0.2935, 0.7275, 0.7526], ["Ti", 0.2515, 0.1241, 0.6578], ["Ti", 0.3206, 0.7511, 0.9278], ["Ti", 0.4173, 0.3047, 0.166], ["Ti", 0.6115, 0.2447, 0.0036], ["O", 0.2744, 0.6127, 0.2367], ["Mg", 0.9856, 0.2294, 0.656], ["O", 0.4152, 0.8842, 0.8559], ["O", 0.1053, 0.1372, 0.7623], ["O", 0.3059, 0.7969, 0.5368], ["O", 0.771, 0.5182, 0.8227], ["O", 0.4073, 0.0548, 0.687], ["Ti", 0.1859, 0.915, 0.4816], ["Ti", 0.2297, 0.3943, 0.7029], ["O", 0.1612, 0.2828, 0.5991], ["N", 0.9149, 0.9565, 0.682], ["Ti", 0.75, 0.3525, 0.7946], ["O", 0.193, 0.3715, 0.8691], ["O", 0.9372, 0.7392, 0.8247]]}, "run_times": ["r²SCAN and HSE06 on the channel's crystal in our DFT code (8 atoms): 8 s on 16 vCPUs (Intel Xeon).", "melt, quench and vibrations of the glass with PET-MAD, 6 runs (109 atoms): 1,900 to 3,151 s each on 4 vCPUs (AMD EPYC).", "r²SCAN relaxation of the glass in our DFT code, 6 runs (109 atoms): 133 to 521 s each on 16 vCPUs (AMD EPYC, Intel Xeon).", "levels of the glass in our DFT code, once with HSE06 and twice with dielectric-dependent PBE0, 6 runs (109 atoms): 459 to 839 s each on 16 vCPUs (AMD EPYC, Intel Xeon).", "melt and quench of the insulator on the channel with PET-MAD, 10 runs (288 atoms): 642 to 1,975 s each on 16 vCPUs (AMD EPYC, Intel Xeon).", "r²SCAN relaxation of the stack in our DFT code, 10 runs (384 atoms): 192 to 685 s each on 16 vCPUs (AMD EPYC, Intel Xeon)."]}